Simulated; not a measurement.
{"fragment": "Mo(PF2)(PF3)3", "formula": "MoP4F11", "face": "Mo(110)", "about": "Part of a network of reactions for the thermal atomic layer deposition of Mo on itself. The slab was cut from the crystal at rev-vdW-DF2's lattice (a = 3.149 Å), and is 6.7 Å thick, with its lowest 50% of atoms held. In rev-vdW-DF2's tests of this slab with Cl, CO and an adatom, a finer k-mesh than the energies' moved an energy of adsorption by up to 0.03 eV (1.5%), a wider cell (where the site was the same) by 0.02 eV (0.8%), and more held layers by 0.02 eV (0.9%), where the percentages are of those energies' mean size. ", "method": "Plane-wave PAW DFT. rev-vdW-DF2 made the structures and vibrations, from starts that learned potentials proposed, and r²SCAN+rVV10, optB88-vdW and RPBE are single points on those structures. optB88-vdW is close kin to rev-vdW-DF2, so their agreement shows little, and RPBE has no dispersion, so it binds large fragments too weakly. A star marks what is adsorbed. Each fragment is alone in its cell on a clean face, where a film that grows is crowded and rough. Energies are electronic, with no zero-point energy unless they say so. The slab is Mo100, with its lowest 50 atoms held, in a cell of 1.75 nm² by 25 Å, with a dipole correction. Its k-mesh is 2×2 shifted for structures and 3×3 for energies, which are extrapolated from a Gaussian smearing of 0.2 eV. Each energy had a search for lower electronic states. rev-vdW-DF2's also tested for a magnet, and the other methods have spin only where it found one. Free molecules and solids were relaxed in rev-vdW-DF2 too, in cells and meshes of their own, and each method has one cutoff for them and the slab. Atoms count as bonded within 1.22 times the sum of their covalent radii plus 0.1 Å, and hollows of different stacking aren't told apart. Wavenumbers are with the slab held still, so by the reduced mass the stretch of a bond to one of its atoms is too low, by up to about half where that atom is much the lighter.", "search": "The learned potential PET-MAD relaxed 112 starts, which were made by docking it at random sites. It then tried 96 changes to the lowest. Another learned potential relaxed 144 more starts. DFT relaxed 5 of the proposed structures.", "known_errors": ["Against 9 binding energies of H, O and small molecules on Ru, Rh and Ir, derived from measurements, the mean absolute error was 0.33 eV (29% of the mean size) in rev-vdW-DF2, 0.49 (43%) in r²SCAN+rVV10, 0.33 (29%) in optB88-vdW and 0.29 (25%) in RPBE. In rev-vdW-DF2, all of them were too strong. RPBE's error is mostly that of NH₃ and two alkanes, which it binds too weakly or not at all. In rev-vdW-DF2, 7 differences between them of over 0.2 eV (0.61 on average) were 25% off, and 100% had the right sign. So rev-vdW-DF2 missed our pass mark (0.2 eV and 25%, with differences under 50% off and 85% right in sign). Trends between faces are barely tested. No measured case had a halogen, a precursor or a large ligand, or was on Mo or a compound.", "In all 26 whole reactions that were checked against tabulated enthalpies (of metal halides, carbonyls and RuO₄), all four methods put the way from the gaseous precursor to the film too far uphill, by a mean 1.6 to 1.9 eV a molecule (47% to 57% of the mean size). Their spread doesn't show this error, and how it's shared among the steps is unknown.", "A random 75 early fragments were searched again, about three times as hard and from another seed. In rev-vdW-DF2 that found a state over 0.1 eV lower (3% of a mean formation energy) in 6 of them, by at most 0.8 eV. The larger ones among them had had about 50 to 65 starts on PET-MAD, where later ones have 112."], "first_starts_that_became_something_else_on_PET-MAD": {"Mo(PF2)2(PF)(PF3)* + 3 F*": 11, "Mo(PF2)(PF)(PF3)2* + 2 F*": 11, "Mo(PF)(PF3)3* + F*": 10, "Mo(PF2)3(PF3)* + 2 F*": 7, "others": 50}, "formation_energy_eV": {"reaction": "Mo(solid) + 11 HF(g) + 4 PH3(g) → Mo(PF2)(PF3)3* + 11.5 H2(g)", "rev-vdW-DF2": -9.73, "r²SCAN+rVV10": -10.86, "optB88-vdW": -10.31, "RPBE": -5.92, "range": "4.94 eV, 54% of their mean size (1.13 eV without RPBE)", "signs": "agree"}, "in_rev-vdW-DF2": {"bonded": "Mo to 4 Mo; P to 1 Mo; F to 1 Mo (×2); P to 3 Mo", "bonds_to_the_slab_Å": {"Mo1–Mo(s)": [2.68, 2.73, 3.06, 3.1], "P7–Mo(s)": [3.13], "F8–Mo(s)": [2.4], "F14–Mo(s)": [2.32], "P15–Mo(s)": [2.37, 2.89, 3.05]}, "own_bonds_Å": {"Mo1–P3": 2.35, "F2–P3": 1.58, "P3–F4": 1.58, "P3–F5": 1.59, "Mo1–P7": 2.33, "F6–P7": 1.59, "P7–F8": 1.67, "P7–F9": 1.61, "Mo1–P11": 2.37, "F10–P11": 1.58, "P11–F12": 1.59, "P11–F13": 1.59, "Mo1–P15": 2.42, "F14–P15": 1.72, "P15–F16": 1.62}, "bader_charge_e": -1.19, "bader_charges_e": {"Mo1": 0.38, "F2": -0.81, "P3": 2.2, "F4": -0.79, "F5": -0.81, "F6": -0.79, "P7": 1.94, "F8": -0.81, "F9": -0.82, "F10": -0.79, "P11": 2.24, "F12": -0.81, "F13": -0.8, "F14": -0.78, "P15": 0.85, "F16": -0.8}, "work_function_eV": {"clean": 4.84, "with_it": 5.36}, "d_band_centre_of_the_bonded_atoms_when_clean_eV": -0.2, "largest_move_of_a_slab_atom_Å": 0.07, "wavenumbers_cm-1": "25 31 35 38 41 44 57 69 87 97 104 110 117 132 169 173 177 181 189 195 198 209 227 270 284 290 307 336 347 350 357 364 379 396 473 478 484 531 591 712 721 759 776 787 797 804 811 837", "poses_and_their_eV_above_it_on_the_structures_mesh": [["Mo to 4 Mo; P to 1 Mo; F to 1 Mo (×2); P to 3 Mo", 0.0], ["Mo to 4 Mo; P to 1 Mo; F to 1 Mo (×2); P to 3 Mo", 0.05], ["Mo to 4 Mo; F to 1 Mo (×3); P to 1 Mo; P to 4 Mo", 0.07], ["Mo to 4 Mo; P to 1 Mo; F to 1 Mo (×2); P to 2 Mo", 0.14], ["Mo to 4 Mo; F to 1 Mo; P to 1 Mo; P to 2 Mo", 0.17]], "structure_Å": "Mo1 0.00 0.00 2.19; F2 -2.16 -2.32 3.52; P3 -1.74 -0.80 3.55; F4 -1.62 -0.67 5.13; F5 -3.21 -0.19 3.43; F6 -0.60 2.45 4.40; P7 -0.74 2.11 2.85; F8 -0.09 3.58 2.43; F9 -2.27 2.63 2.78; F10 1.74 0.05 5.18; P11 1.81 0.45 3.66; F12 3.26 -0.12 3.37; F13 2.25 1.96 3.87; F14 0.04 -3.59 2.33; P15 1.01 -2.19 2.12; F16 1.95 -2.69 3.35; Mo(s) -1.03 -1.32 0.03; Mo(s) -1.88 1.25 0.06; Mo(s) 1.78 -1.30 0.07; Mo(s) 0.89 1.32 0.03; Mo(s) -0.07 3.86 0.04; Mo(s) -0.08 -3.87 0.03"}, "run_times": ["a search for a fragment's poses with the learned potential PET-MAD (116 atoms): 1,725 s on 16 vCPUs (AMD EPYC).", "relaxations with a learned potential, and not DFT (116 atoms): 47 s on one shared H100.", "rev-vdW-DF2 relaxation of a slab, 6 runs (100 to 116 atoms): 112 to 1,927 s each on 16 vCPUs (AMD EPYC, Intel Xeon).", "rev-vdW-DF2 single point on a slab, with a search for lower electronic states, 2 runs (100 atoms): 64 to 610 s each on 16 vCPUs (AMD EPYC).", "r²SCAN+rVV10 single point on a slab, with a search for lower electronic states, 2 runs (100 to 116 atoms): 253 to 524 s each on 16 vCPUs (AMD EPYC).", "optB88-vdW single point on a slab, with a search for lower electronic states, 2 runs (100 to 116 atoms): 78 to 178 s each on 16 vCPUs (AMD EPYC).", "RPBE single point on a slab, with a search for lower electronic states, 2 runs (100 to 116 atoms): 63 to 127 s each on 16 vCPUs (AMD EPYC).", "a run of the DFT code that needed more memory (116 atoms): 843 s on 16 vCPUs (AMD EPYC).", "rev-vdW-DF2 single point on a slab, with a search for lower electronic states (116 atoms): 310 s on 32 vCPUs (AMD EPYC).", "rev-vdW-DF2 force constants of an adsorbate by finite differences in the DFT code, 3 runs (116 atoms): 1,432 to 1,762 s each on 16 vCPUs (AMD EPYC)."]}